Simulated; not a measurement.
{"series": "SiCHCH2* → CH2CH* + Si*, on the clean faces of conductors", "what_changes": "the face", "about": "These values are gathered from the members' own records, and the series may have further members that aren't given here. A pair of members is compared in the methods that have both. The methods disagree on it if two put it in opposite orders, each by more than any stated margin, and it's otherwise too close to tell if one is within that margin. Signs are counted likewise. A percentage is null where the mean size is within the margin. Agreement between methods doesn't show that they're right.", "quantities": [{"quantity": "the reaction's energy, in eV", "methods_and_checks": ["Plane-wave PAW DFT. rev-vdW-DF2 made the structures and vibrations, from starts that learned potentials proposed, and r²SCAN+rVV10, optB88-vdW and RPBE are single points on those structures. optB88-vdW is close kin to rev-vdW-DF2, so their agreement shows little, and RPBE has no dispersion, so it binds large fragments too weakly. A star marks what is adsorbed. Each fragment is alone in its cell on a clean face, where a film that grows is crowded and rough. Energies are electronic, with no zero-point energy unless they say so. Against 9 binding energies of H, O and small molecules on Ru, Rh and Ir, derived from measurements, the mean absolute error was 0.33 eV (29% of the mean size) in rev-vdW-DF2, 0.49 (43%) in r²SCAN+rVV10, 0.33 (29%) in optB88-vdW and 0.29 (25%) in RPBE. In rev-vdW-DF2, all of them were too strong. RPBE's error is mostly that of NH₃ and two alkanes, which it binds too weakly or not at all. In rev-vdW-DF2, 7 differences between them of over 0.2 eV (0.61 on average) were 25% off, and 100% had the right sign. So rev-vdW-DF2 missed our pass mark (0.2 eV and 25%, with differences under 50% off and 85% right in sign). Trends between faces are barely tested. No measured case had a halogen, a precursor or a large ligand, or was on Mo or a compound."], "members": [{"member": "Cu(111)", "rev-vdW-DF2": 0.89, "r²SCAN+rVV10": 0.77, "optB88-vdW": 0.95, "RPBE": 1.36}, {"member": "η₂-CuAl(001)", "rev-vdW-DF2": -0.23, "r²SCAN+rVV10": -0.06, "optB88-vdW": -0.34, "RPBE": -0.23}, {"member": "θ-CuAl₂(001)", "rev-vdW-DF2": -0.83, "r²SCAN+rVV10": -0.97, "optB88-vdW": -0.84, "RPBE": -0.89}, {"member": "θ-CuAl₂(101)", "rev-vdW-DF2": -0.14, "r²SCAN+rVV10": -0.19, "optB88-vdW": -0.15, "RPBE": -0.29}], "agreement": {"margin": 0.05, "all methods but RPBE": {"on_each_member's_sign": {"agree": 4, "disagree": 0}, "on_each_pair's_order": {"agree": 5, "disagree": 1}}, "all methods": {"on_each_member's_sign": {"agree": 4, "disagree": 0}, "on_each_pair's_order": {"agree": 5, "disagree": 1}}, "r²SCAN+rVV10 against rev-vdW-DF2": {"on_each_member's_sign": {"agree": 4, "disagree": 0}, "on_each_pair's_order": {"agree": 5, "disagree": 1}, "mean_difference": -0.035, "mean_absolute_difference_as_percent_of_the_mean_size": 23.0, "mean_absolute_difference_in_changes_between_members_as_percent_of_their_mean_size": 19.0}, "optB88-vdW against rev-vdW-DF2": {"on_each_member's_sign": {"agree": 4, "disagree": 0}, "on_each_pair's_order": {"agree": 6, "disagree": 0}, "mean_difference": -0.0175, "mean_absolute_difference_as_percent_of_the_mean_size": 9.1, "mean_absolute_difference_in_changes_between_members_as_percent_of_their_mean_size": 9.7}, "RPBE against rev-vdW-DF2": {"on_each_member's_sign": {"agree": 4, "disagree": 0}, "on_each_pair's_order": {"agree": 5, "disagree": 1}, "mean_difference": 0.065, "mean_absolute_difference_as_percent_of_the_mean_size": 32.5, "mean_absolute_difference_in_changes_between_members_as_percent_of_their_mean_size": 36.6}}}, {"quantity": "the barrier, as the rise from the reactants to the highest of them, the top and the products, in eV", "methods_and_checks": ["Plane-wave PAW DFT. rev-vdW-DF2 made the structures and vibrations, from starts that learned potentials proposed, and r²SCAN+rVV10, optB88-vdW and RPBE are single points on those structures. optB88-vdW is close kin to rev-vdW-DF2, so their agreement shows little, and RPBE has no dispersion, so it binds large fragments too weakly. A star marks what is adsorbed. Each fragment is alone in its cell on a clean face, where a film that grows is crowded and rough. Energies are electronic, with no zero-point energy unless they say so. Against 15 barriers of small molecules on Ru, Rh, Ir and NiAl, derived from measurements (three are those of functionals that match molecular beams, one of them RPBE), the mean absolute error was 0.41 eV (46% of the mean size) in rev-vdW-DF2, 0.50 (55%) in r²SCAN+rVV10, 0.35 (39%) in optB88-vdW and 0.16 (18%) in RPBE. On average rev-vdW-DF2 put the 7 from the gas 0.56 eV (77%) too low, the 5 splittings on the surface 0.29 eV (31%) too low and the 3 recombinations 0.28 eV (22%) too high. In rev-vdW-DF2, 29 differences between them of over 0.2 eV (0.87 on average) were 58% off, and 86% had the right sign. So rev-vdW-DF2 missed our pass mark (0.2 eV and 25%, with differences under 50% off and 85% right in sign). RPBE met it. Trends between faces are barely tested. No measured case had a halogen, a precursor or a large ligand, or was on Mo or a silicide."], "members": [{"member": "Cu(111)", "note": "On a rigid slab the saddle has no imaginary mode, so its lowest one is left out of the rates.", "rev-vdW-DF2": 0.92, "r²SCAN+rVV10": 0.84, "optB88-vdW": 0.97, "RPBE": 1.4}, {"member": "η₂-CuAl(001)", "rev-vdW-DF2": 0.54, "r²SCAN+rVV10": 0.58, "optB88-vdW": 0.51, "RPBE": 0.53}, {"member": "θ-CuAl₂(001)", "note": "The top moves an atom of the slab by 0.78 Å, so it doesn't simply lie on the face as that was cut.", "rev-vdW-DF2": 0.58, "r²SCAN+rVV10": 0.55, "optB88-vdW": 0.6, "RPBE": 0.61}, {"member": "θ-CuAl₂(101)", "rev-vdW-DF2": 0.8, "r²SCAN+rVV10": 0.83, "optB88-vdW": 0.81, "RPBE": 0.78}], "agreement": {"margin": 0.05, "all methods but RPBE": {"on_each_member's_sign": {"agree": 4, "disagree": 0}, "on_each_pair's_order": {"agree": 4, "disagree": 0, "too_close_to_tell": 2}}, "all methods": {"on_each_member's_sign": {"agree": 4, "disagree": 0}, "on_each_pair's_order": {"agree": 4, "disagree": 0, "too_close_to_tell": 2}}, "r²SCAN+rVV10 against rev-vdW-DF2": {"on_each_member's_sign": {"agree": 4, "disagree": 0}, "on_each_pair's_order": {"agree": 4, "disagree": 0, "too_close_to_tell": 2}, "mean_difference": -0.01, "mean_absolute_difference_as_percent_of_the_mean_size": 6.3, "mean_absolute_difference_in_changes_between_members_as_percent_of_their_mean_size": 30.9}, "optB88-vdW against rev-vdW-DF2": {"on_each_member's_sign": {"agree": 4, "disagree": 0}, "on_each_pair's_order": {"agree": 5, "disagree": 0, "too_close_to_tell": 1}, "mean_difference": 0.0125, "mean_absolute_difference_as_percent_of_the_mean_size": 3.9, "mean_absolute_difference_in_changes_between_members_as_percent_of_their_mean_size": 18.4}, "RPBE against rev-vdW-DF2": {"on_each_member's_sign": {"agree": 4, "disagree": 0}, "on_each_pair's_order": {"agree": 5, "disagree": 0, "too_close_to_tell": 1}, "mean_difference": 0.12, "mean_absolute_difference_as_percent_of_the_mean_size": 19.0, "mean_absolute_difference_in_changes_between_members_as_percent_of_their_mean_size": 113.2}}}]}